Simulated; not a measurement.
{"reaction": "[RuOF₄(H₂O)] + HF ⇌ [RuOF₄(HF)] + H₂O", "what": "Exchange of hydroxide, oxide or water for HF, to give Ru(VI) with 5 × fluoride, at a net charge of 0", "ligand": {"name": "fluoride", "as_a_neutral_molecule": "HF", "SMILES_without_its_movable_protons,_and_with_its_donors_numbered": "[F-:1]"}, "about": "An equilibrium in water at 25 °C and infinite dilution, of the sort that decides what wet etches, cleans and polishes dissolve and keep in solution. A complex here has one central atom, and is given in its lowest form found, with whatever number of bound waters that has. Ions and ligands are crossed to fill series, so many of these species would really precipitate, polymerise or react further, or form too slowly to be seen, and none of that is considered.", "series": ["Exchange of hydroxide, oxide or water for HF, to give M(VI) with 5 × fluoride, at a net charge of 0", "Exchange of hydroxide, oxide or water for L, with a charge of 0, to give Ru(VI) with 5 × L, at a net charge of 0", "Exchange of hydroxide, oxide or water for HF, to give Ru(VI) with n × fluoride, at a net charge of 0", "Exchange of hydroxide, oxide or water for HF, to give Ru(VI) with 5 × fluoride, at a net charge of q"], "method": {"solvent": "There are two models of the water, both inside a continuum. The fuller one gives each solute 12 explicit outer waters, beyond any that are bound to its centre. The other has no outer waters. The continuum has no hydrogen bonds, and hydrates small or highly charged ions too weakly, so without outer waters a reaction that neutralises charge is often too favourable by many powers of ten.", "structures": "The learned potential OrbMol-v2, with a cheap continuum and corrections from DFT, searched the number of bound waters, the donors, the protons' places, the shape and the conformation. The lowest forms were then relaxed in B3LYP-D4 by PySCF, in C-PCM water with SMD's radii, with def2-SVP on H to F, def2-TZVP on heavier atoms (less the main groups' f functions), and diffuse functions on N, chalcogens and halogens. They were ranked by their free energy in ωB97M-V, the main method, less 8 kJ/mol for each bound water, which is our estimate of its gain from outer waters. The lowest was given outer waters, as were any close second and any likely form with one or two more bound waters, which may last only among outer ones. The lowest of those was then taken, by that method and the potential's vibrations, or by DFT's own where those were in doubt. It's used in every method. The model with no outer waters uses the form from which that cluster was begun, which needn't be its own lowest. Except under its clusters, a species is described below as it is with no outer waters.", "outer_waters": "The learned potential searched about 250 arrangements of the outer waters on that form, and B3LYP-D4 relaxed the whole of the likeliest cluster in which the solute keeps its protons and ligands. Its vibrations are from one-sided differences of DFT's forces, less the potential's estimate of their anharmonic error. A solute X has the chemical potential of X(H₂O)₁₂, less that of (H₂O)₁₂ at a twelfth of the liquid's concentration. One minimum so stands for the liquid's many arrangements. Bound waters may come off as it relaxes, which leaves more than 12 outer ones, and those further ones are subtracted at water's own chemical potential. The solute's conformation isn't searched again among the waters, so it may keep an inner hydrogen bond that they would really open. A free ligand, or an ion with only water's ligands, usually has the mean of two or three independent searches. Any CCSD(T) value with outer waters is ωB97M-V's, plus what CCSD(T) changes in the reaction without them, in which each proton is for this counted as H₃O⁺ less H₂O. There is none if a species has another form among the waters.", "free_energies": "All methods share the terms for nuclear motion: a rigid rotor with B3LYP-D4's unscaled harmonic vibrations, from differences of its forces, with Grimme's free-rotor entropy for modes under about 100 cm⁻¹. Small imaginary wavenumbers, which waters' nearly free turns often give, count as real. The terms include the spin's multiplicity and the symmetry number, which for a complex and its clusters is that of its donors on the nearest ideal polyhedron, halved if it's chiral and its ligand isn't. A linear complex has the whole molecule's, if that is larger. Other forms, conformers and orbital degeneracy aren't counted. Solutes are at 1 mol/L, and water is the pure liquid.", "stand_ins": "So it searched again, with a closed-shell element standing in for the centre, for the outer waters of [RuOF₄(H₂O)], and for the outer waters of [RuOF₄(HF)]. DFT relaxed both results with the real element, and the second was taken if it was clearly lower or a new form.", "energies": "Final energies are single points by PySCF, in the def2-TZVPD basis with density fitting, in SMD's continuum of water at 25 °C, with SMD18's radii for Br and I and at least 2 Å for each metal. Elements past Kr have def2's scalar-relativistic core potentials, and there is no other relativity, no spin–orbit coupling and no counterpoise correction. The second continuum is C-PCM, with 1.2 times the van der Waals radii (1.32 Å for H, and at least 2.4 Å for metals) and no surface tensions. The values in a vacuum are on the same structures. There most ions with two or more negative charges don't bind their last electrons, which only the basis holds in. Open shells are unrestricted. Several fillings of the centre's open shell were tried where its levels lie close. ", "water": "With outer waters, a water molecule's chemical potential is the step from (H₂O)₁₂ to (H₂O)₁₃, by the means of about 16 searches of each. Without them, it's that of one molecule in the continuum, at 55.34 mol/L.", "properties": "Charges, spins and Wiberg's bond orders are of ωB97M-V's orbitals in SMD, in intrinsic atomic orbitals that are built on the free atoms' Hartree–Fock orbitals. The frontier levels are that calculation's too, where the lowest empty one is often a diffuse state, and the dipole is about the centre of mass.", "tests": "Of 464 species that were searched again with twice the starts, 13 came out over 14 kJ/mol lower with outer waters, which is 2.5 powers of ten in a constant, and 13 as much higher. The largest fall was 25 kJ/mol. Of 925 searches of outer waters on ions that had several, 1 ended over 25 kJ/mol above their middle one, or the lower of two. Such a stray is left out, but wouldn't be noticed in a complex with a ligand, which nearly always has only one. In 189 reactions with no outer waters, ωB97M-V/def2-QZVPPD was 2.9 kJ/mol from the main method on average (4.2% of their free energies' mean size). In 189 reactions with no outer waters, ωB97M-V by Psi4 was 0.9 kJ/mol from the main method on average (1.3% of their free energies' mean size).", "runs": "The runs below include those on rival forms, whose warnings needn't apply to the forms that are used."}, "doubts": ["Some of these results are doubtful; see the notes after them."], "no_value_with_outer_waters": "No cluster of [RuOF₄(HF)] lasted in DFT: in 5 attempts, a hydroxide or hydronium ion split off.", "results": [{"model": "with no outer waters", "equation": "[RuOF₄(H₂O)] + HF ⇌ [RuOF₄(HF)] + H₂O", "known_error": "We found too few measured constants of this sort to check it. As a rough guide, this is the check of our binding constants. Against 553 binding constants that were measured, or follow from measured constants, ωB97M-V's values with no outer waters were 9.3 powers of ten off on average (185% of their mean size), with a mean error of +9.3.", "log₁₀ K of exchange": {"ωB97M-V": -9.0, "PBE0-D3(BJ)": -9.1, "r²SCAN-D4": -8.9, "LC-ωPBE-D3(BJ)": -9.3}, "agreement": "The 4 methods agree in sign, and span 0.4, or 4% of ωB97M-V's value. They share the structures and the model of the water, whose errors aren't in that spread.", "in_another_continuum": {"ωB97M-V in C-PCM": -9.6}}], "free_energy's_parts_kJ_per_mol": {"ωB97M-V energy in a vacuum": 42.1, "ωB97M-V SMD solvation": 7.0, "B3LYP-D4 nuclear motion, with spin and symmetry": 2.0, "total with no outer waters": 51.1}, "species": [{"species": "[RuOF₄(H₂O)]", "spin": "triplet", "spins_tried": ["triplet", "singlet"], "ωB97M-V_⟨S²⟩": 2.03, "coordination_number": 6, "shape": "octahedral", "opposite_each_other": ["F and F", "F and F", "H₂O and O"], "bonds_to_the_centre": [{"donor": "F", "B3LYP-D4_lengths_Å": [1.848, 1.849, 1.891, 1.892], "ωB97M-V_bond_orders": [0.62, 0.62, 0.56, 0.56]}, {"donor": "O", "B3LYP-D4_lengths_Å": [1.667], "ωB97M-V_bond_orders": [1.82]}, {"donor": "H₂O", "B3LYP-D4_lengths_Å": [2.212], "ωB97M-V_bond_orders": [0.2]}], "ωB97M-V_charges_e": {"Ru": 2.12, "F, on average": -0.51, "H₂O": 0.16, "O": -0.24}, "ωB97M-V_spin_on_the_centre": 1.42, "most_positive_proton": {"on": "O", "ωB97M-V_charge_e": 0.448, "B3LYP-D4_bond_length_Å": 0.974}, "ωB97M-V_levels_eV": {"highest filled": -11.826, "lowest empty": -3.847}, "ωB97M-V_dipole_D": 4.62, "ωB97M-V_SMD_solvation_energy_kJ_per_mol": -56.0, "B3LYP-D4_zero_point_energy_kJ_per_mol": 96.5, "symmetry_number": 4, "searched": {"relaxations by the learned potential": 352, "constitutions ranked by DFT": 14, "forms that DFT began to relax": 16}, "other_forms": [{"form": "[RuOF₄(H₂O)]", "spin": "singlet", "shape": "octahedral", "donors": {"F": 4, "O": 1, "H₂O": 1}, "free_energy_above_it_with_no_outer_waters_kJ_per_mol": {"ωB97M-V": -11.6, "PBE0-D3(BJ)": 7.6, "r²SCAN-D4": 17.4, "LC-ωPBE-D3(BJ)": 1.5}}, {"form": "[RuOF₄]", "spin": "singlet", "shape": "square pyramidal", "donors": {"F": 4, "O": 1}, "free_energy_above_it_with_no_outer_waters_kJ_per_mol": {"ωB97M-V": -0.6, "PBE0-D3(BJ)": 12.2, "r²SCAN-D4": 33.7, "LC-ωPBE-D3(BJ)": 7.2}}], "forms_compared_with_outer_waters": {"about": "Each is from its own search, and as DFT left it. Their free energies are by ωB97M-V and the learned potential's vibrations, and are unsure by about 10 kJ/mol. ", "forms": [{"form": "[RuOF₄(H₂O)]", "spin": "triplet", "shape": "octahedral", "donors": {"F": 4, "H₂O": 1, "O": 1}, "free_energy_kJ_per_mol": 0}, {"form": "[RuOF₄(H₂O)]", "spin": "singlet", "shape": "octahedral", "donors": {"F": 4, "O": 1, "H₂O": 1}, "free_energy_kJ_per_mol": 8}]}, "its_clusters_with_outer_waters": [{"hydrogen_bonds_given_to_the_outer_waters": 2, "hydrogen_bonds_taken_from_them": 2, "ωB97M-V_charge_on_them_e": 0.31, "B3LYP-D4_bonds_to_the_centre_Å": {"F": [1.881, 1.884, 1.893, 1.914], "O": [1.693], "H₂O": [1.989]}, "ωB97M-V_chemical_potential_less_that_with_no_outer_waters_kJ_per_mol": -2.0}]}, {"species": "HF", "spin": "singlet", "most_positive_proton": {"on": "F", "ωB97M-V_charge_e": 0.511, "B3LYP-D4_bond_length_Å": 0.936}, "ωB97M-V_most_negative_donor's_charge_e": -0.51, "ωB97M-V_levels_eV": {"highest filled": -14.327, "lowest empty": 2.126}, "ωB97M-V_dipole_D": 2.17, "ωB97M-V_SMD_solvation_energy_kJ_per_mol": -17.9, "B3LYP-D4_zero_point_energy_kJ_per_mol": 23.4, "symmetry_number": 1, "searched": {"relaxations by the learned potential": 88, "constitutions ranked by DFT": 1, "forms that DFT began to relax": 1}, "its_clusters_with_outer_waters": [{"hydrogen_bonds_given_to_the_outer_waters": 1, "hydrogen_bonds_taken_from_them": 2, "ωB97M-V_charge_on_them_e": 0.17, "ωB97M-V_chemical_potential_less_that_with_no_outer_waters_kJ_per_mol": -12.1}, {"hydrogen_bonds_given_to_the_outer_waters": 1, "hydrogen_bonds_taken_from_them": 1, "ωB97M-V_charge_on_them_e": 0.16, "ωB97M-V_chemical_potential_less_that_with_no_outer_waters_kJ_per_mol": -9.1}, {"hydrogen_bonds_given_to_the_outer_waters": 1, "hydrogen_bonds_taken_from_them": 2, "ωB97M-V_charge_on_them_e": 0.17, "ωB97M-V_chemical_potential_less_that_with_no_outer_waters_kJ_per_mol": -8.6}]}, {"species": "[RuOF₄(HF)]", "spin": "triplet", "spins_tried": ["triplet", "singlet"], "ωB97M-V_⟨S²⟩": 2.014, "coordination_number": 6, "shape": "distorted octahedral", "opposite_each_other": ["F and F", "F and F", "HF and O"], "bonds_to_the_centre": [{"donor": "F", "B3LYP-D4_lengths_Å": [1.834, 1.837, 1.884, 1.884], "ωB97M-V_bond_orders": [0.65, 0.64, 0.57, 0.57]}, {"donor": "HF", "B3LYP-D4_lengths_Å": [2.384], "ωB97M-V_bond_orders": [0.09]}, {"donor": "O", "B3LYP-D4_lengths_Å": [1.652], "ωB97M-V_bond_orders": [1.87]}], "ωB97M-V_charges_e": {"Ru": 2.12, "F, on average": -0.49, "HF": 0.07, "O": -0.21}, "ωB97M-V_spin_on_the_centre": 1.34, "most_positive_proton": {"on": "F", "ωB97M-V_charge_e": 0.53, "B3LYP-D4_bond_length_Å": 0.945}, "ωB97M-V_levels_eV": {"highest filled": -12.017, "lowest empty": -3.882}, "ωB97M-V_dipole_D": 2.57, "ωB97M-V_SMD_solvation_energy_kJ_per_mol": -36.1, "B3LYP-D4_zero_point_energy_kJ_per_mol": 60.9, "symmetry_number": 4, "searched": {"relaxations by the learned potential": 352, "constitutions ranked by DFT": 11, "forms that DFT began to relax": 17}, "B3LYP-D4_harmonic_wavenumbers_cm⁻¹": "100 107 163 167 215 225 233 258 268 291 302 554 564 615 640 668 1025 3782", "B3LYP-D4_atoms_Å": "Ru 0.000 0.000 0.000; F 0.036 1.674 -0.748; F -1.045 -0.588 -1.453; F -0.828 -1.257 1.053; F -1.979 1.106 0.738; F 0.795 0.713 1.552; O 1.383 -0.731 -0.531; H -2.551 0.662 1.346"}], "notes_on_the_results": {"doubts": ["[RuOF₄(H₂O)]: In a cluster with outer waters: Its ⟨S²⟩ is 2.21 in ωB97M-V, against a pure state's 2."]}, "run_times": ["a search by a learned potential (OrbMol-v2, with a cheap continuum), with single points and forces by B3LYP-D4 in C-PCM water in PySCF, 4 runs (11 to 12 atoms): 102 to 693 s each on 8 vCPUs (AMD EPYC, Intel Xeon).", "relaxation of the likeliest forms by B3LYP-D4 in C-PCM water, in PySCF, 3 runs (9 to 11 atoms): 283 to 464 s each on 8 vCPUs (Intel Xeon).", "relaxation of the likeliest forms by B3LYP-D4 in C-PCM water, in PySCF, 3 runs (2 to 9 atoms): 16 to 330 s each on 4 vCPUs (AMD EPYC).", "a search by a learned potential (OrbMol-v2, with a cheap continuum), with single points by B3LYP-D4 in C-PCM water in PySCF, 2 runs (2 to 3 atoms): 18 to 21 s each on 8 vCPUs (AMD EPYC).", "vibrations by B3LYP-D4 in C-PCM water, in PySCF, 6 runs (2 to 9 atoms): 5 to 265 s each on 4 vCPUs (AMD EPYC).", "def2-TZVPD single points in PySCF, in four functionals in SMD water, and in ωB97M-V also in C-PCM and a vacuum, 9 runs (2 to 9 atoms): 9 to 335 s each on 4 vCPUs (AMD EPYC, Intel Xeon).", "a search of outer waters by a learned potential (OrbMol-v2, with a cheap continuum), 6 runs (38 to 45 atoms): 374 to 954 s each on 32 vCPUs (AMD EPYC, Intel Xeon).", "relaxation with outer waters by B3LYP-D4 in C-PCM water, in PySCF, 9 runs (38 to 45 atoms): 313 to 3,479 s each on 16 vCPUs (AMD EPYC, Intel Xeon).", "a search of outer waters by a learned potential (OrbMol-v2, with a cheap continuum), with a closed-shell stand-in for the centre, 3 runs (44 to 45 atoms): 767 to 1,104 s each on 32 vCPUs (AMD EPYC).", "def2-TZVPD single points in PySCF, in three functionals in SMD water, 2 runs (45 atoms): 1,243 to 1,507 s each on 16 vCPUs (AMD EPYC).", "vibrations with outer waters by B3LYP-D4 in C-PCM water, in PySCF, 5 runs (38 to 45 atoms): 856 to 2,436 s each on 32 vCPUs (AMD EPYC, Intel Xeon).", "def2-TZVPD single points in PySCF, in three functionals in SMD water, 3 runs (38 atoms): 551 to 857 s each on 8 vCPUs (AMD EPYC, Intel Xeon)."]}